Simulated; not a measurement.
{"fragment": "H", "formula": "H", "covered_by": "CH2CHCH2*, 2 in the cell, or 1.9 a nm²", "face": "Ir(111)", "about": "Part of a network of reactions for the thermal atomic layer deposition of Ir on itself. The slab was cut from the crystal at rev-vdW-DF2's lattice (a = 3.859 Å), and is 11.1 Å thick, with its lowest 67% of atoms held. In rev-vdW-DF2's tests of this slab with Cl, CO and an adatom, a finer k-mesh than the energies' moved an energy of adsorption by up to 0.02 eV (1.0%), a wider cell (where the site was the same) by 0.05 eV (2.3%), and more held layers by 0.06 eV (2.9%), where the percentages are of those energies' mean size.", "method": "Plane-wave PAW DFT in our DFT code. rev-vdW-DF2 made the structures and vibrations, from starts that learned potentials proposed, and r²SCAN+rVV10, optB88-vdW and RPBE are single points on those structures. optB88-vdW is close kin to rev-vdW-DF2, so their agreement shows little. RPBE has no dispersion, so it binds large fragments too weakly, to the slab and to each other. A star marks what is adsorbed. Energies are electronic, with no zero-point energy unless they say so. PET-MAD ran with D3 dispersion. The slab is Ir96, with its lowest 64 atoms held, in a cell of 1.03 nm² by 27.5 Å, with a dipole correction. Its k-mesh is 2×2 shifted for structures and 3×3 shifted for energies, which are extrapolated from a Gaussian smearing of 0.2 eV. Each energy had a search for lower electronic states. rev-vdW-DF2's also tested for a magnet, and the other methods have spin only where it found one. In a bond or a structure the slab's atoms are marked (s) and the layer's (l), and z is from the slab's highest atom under the layer alone. Atoms count as bonded within 1.22 times the sum of their covalent radii plus 0.1 Å, and hollows of different stacking aren't told apart. Wavenumbers are with the slab held still, so by the reduced mass the stretch of a bond to one of its atoms is too low, by up to about half where that atom is much the lighter. The layer is held still too, so the stretch of a heavy atom's bond to one of its light atoms can be several times too low. The layer's copies are spectators, and whatever the equation names is added to them. Every structure has that same count, which stay whole on the slab but are arranged anew, and its energy is taken against the layer alone, as its own search arranged it, which needn't be the lowest way. What is added can squeeze the spectators into the rest of a small cell, which can cost more than on a wide face at this coverage. Only a metal atom that is added, bare or in a complex, may bond to spectators, and not if one of its ligands is their like. Any other bond to one counts as another species, and so as another step. Whether such a layer would form, or last at a process's temperature, isn't tested here.", "the_layer_alone_in_rev-vdW-DF2": {"copies_by_their_bonds": {"C to 1 Ir (×3)": 2}}, "known_errors": ["Against 9 binding energies of H, O and small molecules on Ru, Rh and Ir, derived from measurements, the mean absolute error was 0.33 eV (29% of the mean size) in rev-vdW-DF2, 0.49 (43%) in r²SCAN+rVV10, 0.33 (29%) in optB88-vdW and 0.29 (25%) in RPBE. In rev-vdW-DF2, all of them were too strong. RPBE's error is mostly that of NH₃ and two alkanes, which it binds too weakly or not at all. In rev-vdW-DF2, 7 differences between them of over 0.2 eV (0.61 on average) were 25% off, and 100% had the right sign. So rev-vdW-DF2 missed our pass mark (0.2 eV and 25%, with differences under 50% off and 85% right in sign). Trends between faces are barely tested. No measured case had a halogen, a precursor or a large ligand, or was on Mo or a compound.", "That check is of clean faces. Among spectators only two values were checked, water's binding among O on Ru and CO's barrier to burning among O on Rh (with 0.44 of a layer, against the measured 0.5), and the mean absolute error was 0.18 eV (20% of the mean size) in rev-vdW-DF2, 0.33 (37%) in r²SCAN+rVV10, 0.18 (21%) in optB88-vdW and 0.27 (30%) in RPBE. These are too few for a pass.", "A lower arrangement may exist. A fragment that is no step's reactant has seldom had such a start.", "Of 161 random states and tops on covered faces, a search twice as long from another seed found one lower by over 0.1 eV for 29 (18%), by 1.12 eV at most, and only a higher one for 25. It found one for 1 of the 2 that had none.", "In 14 random cases with no spin in the narrower cells, VASP's r²SCAN+rVV10 gave the saddles' heights over their two ends within 0.008 eV of this program's on average (1.0% of their mean size), and 0.04 eV at worst."], "search": "The learned potential PET-MAD relaxed 72 starts, and then 32 changes to the lowest. Some were set aside, as it bonded to a spectator (3 starts); a spectator broke up (1 start). Another learned potential relaxed the lowest again. DFT relaxed 5 of the proposed structures.", "reaction": "0.5 H2(g) → H*", "its_energy_eV": {"covered": {"rev-vdW-DF2": -0.44, "r²SCAN+rVV10": -0.55, "optB88-vdW": -0.42, "RPBE": -0.31, "range": "0.24 eV, 56% of their mean size (0.13 eV without RPBE)", "signs": "agree"}, "clean": {"rev-vdW-DF2": -0.5, "r²SCAN+rVV10": -0.62, "optB88-vdW": -0.47, "RPBE": -0.37}}, "rise_from_the_clean_face_eV": {"rev-vdW-DF2": 0.06, "r²SCAN+rVV10": 0.07, "optB88-vdW": 0.06, "RPBE": 0.06, "range": "0.01 eV, of values near zero (0.01 eV without RPBE)", "signs": "agree"}, "in_rev-vdW-DF2": {"bonded": "H to 1 Ir", "bonded_on_the_clean_face": "H to 1 Ir", "bonds_to_the_slab_Å": {"H1–Ir(s)": [1.6]}, "bader_charge_e": -0.09, "work_function_eV": {"the_layer_alone": 4.49, "with_it": 4.49}, "wavenumbers_cm-1": "386 398 2103", "to_the_nearest_spectators_Å": ["H1–H(l) 3.81", "H1–H(l) 4.05"], "structure_Å": "H1 0.00 0.00 1.49; Ir(s) -0.02 -0.01 -0.11; H(l) 0.31 -3.66 2.50; H(l) 3.70 -1.31 2.50"}, "run_times": ["a search for a fragment's layers with the learned potential PET-MAD (152 atoms): 3,305 s on 16 vCPUs (AMD EPYC).", "anneals by molecular dynamics, and relaxations with a learned potential, and not DFT (112 atoms): 85 s on one shared H100.", "relaxations with a learned potential, and not DFT, 2 runs (112 to 113 atoms): 1 to 2 s each on one shared H100.", "rev-vdW-DF2 relaxation of a slab in our DFT code, 10 runs (112 to 113 atoms): 121 to 444 s each on 16 vCPUs (AMD EPYC, Intel Xeon).", "rev-vdW-DF2 single point on a slab in our DFT code, with a search for lower electronic states, 4 runs (112 to 113 atoms): 60 to 1,413 s each on 16 vCPUs (AMD EPYC, Intel Xeon).", "a search for a fragment's poses with the learned potential PET-MAD (97 atoms): 74 s on 16 vCPUs (Intel Xeon).", "a search for a fragment's poses among spectators with the learned potential PET-MAD (113 atoms): 247 s on 16 vCPUs (AMD EPYC).", "r²SCAN+rVV10 single point on a slab in our DFT code, with a search for lower electronic states, 2 runs (112 to 113 atoms): 289 to 484 s each on 16 vCPUs (AMD EPYC, Intel Xeon).", "optB88-vdW single point on a slab in our DFT code, with a search for lower electronic states, 2 runs (112 to 113 atoms): 79 to 84 s each on 16 vCPUs (AMD EPYC, Intel Xeon).", "RPBE single point on a slab in our DFT code, with a search for lower electronic states, 2 runs (112 to 113 atoms): 61 to 62 s each on 16 vCPUs (AMD EPYC).", "rev-vdW-DF2 force constants of an adsorbate by finite differences in our DFT code (113 atoms): 195 s on 16 vCPUs (AMD EPYC)."]}